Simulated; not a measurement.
{"formula": "Y2Al", "space_group": "Pnma", "property": "optical response and colour of a metal", "method": {"name": "r²SCAN", "program": "dft", "known_error": "In our tests on 21 metals, its reflectance near 633 nm missed the measured one by 4 percentage points in the median, but by 19 to 28 in copper, TiN and AuAl₂, and in an earlier test by 38 in VN."}, "notes": ["The spectrum is that of independent particles, without local fields or spin–orbit coupling. The free electrons' damping isn't calculated, but taken as 0.1 eV. The transitions between bands are smeared by 0.1 eV, and their lifetimes, which would smooth peaks and dips, are left out.", "A reflectance is a flat surface's at normal incidence, and the colour is that of its mirror reflection in daylight. They and ε are means over polarisations. The film is free-standing and has that mean ε, and the sunlight is AM1.5G. The sphere is far smaller than the wavelength, and a value for a range is a mean over photon energy. The dip is the lowest clear local minimum from 390 to 750 nm, and its place is only rough.", "The lowest plasmon is taken as the first energy at which ε₁ rises through zero with an ε₂ under 2, or under 5 if that zero is sharp. The strongest peak of energy loss can lie far higher. Over 8 eV ε₁ often grazes zero, so the plasmon can be many eV wide, and another zero could have counted. Its energy hasn't been tested against measurement."], "values": {"unscreened_plasma_energy_of_free_electrons_eV": 2.32, "least_unscreened_plasma_energy_over_polarisations_eV": 2.07, "polarisation_of_plasmon_and_onset": "along c", "lowest_plasmon_eV": 12.88, "interband_onset_eV": null, "reflectance_percent": {"450 nm": 48, "550 nm": 54, "633 nm": 53, "650 nm": 53}, "permittivity_at_633_nm": {"ε1": -1.1, "ε2": 18}, "dip_in_reflectance": {"wavelength_nm": 470, "reflectance_percent": 46}, "interband_ε2": {"0.5 eV": 45, "0.75 eV": 38, "1 eV": 36, "1.25 eV": 33, "1.5 eV": 22, "2 eV": 18, "3 eV": 12, "5 eV": 5.8}, "plasmonic_quality_−ε1/ε2_at_633_nm": 0.06, "colour_CIELAB": {"L*": 78, "a*": -1, "b*": 5, "C*": 5}, "sunlight_absorbed_by_an_opaque_piece_percent": 45, "daylight_through_a_10_nm_film_percent": 27, "width_of_hyperbolic_range_eV": 0.0, "absorption_of_a_small_sphere_in_water_um2_per_um3": {"400 to 700 nm": 18, "700 to 1350 nm": 5.6}, "mean_interband_ε2_from_800_to_2500_nm": 34}, "structure": {"cell": {"a": 6.618, "b": 5.105, "c": 9.498}, "sites": [["Y", "4c", 0.0282, 0.25, 0.207], ["Y", "4c", 0.1871, 0.25, 0.5723], ["Al", "4c", 0.2106, 0.25, 0.8947]], "relaxed_in": "r²SCAN", "starting_structure": "a calculated one from the Materials Project"}, "ground_state": {"method": "r²SCAN", "program": "dft", "energy_above_hull_meV_per_atom": 0, "magnetic_order": "none"}, "notes_on_the_results": {"notes": ["The free electrons' plasma energy is 2.32 eV (2.3 along a, 2.1 along b and 2.6 along c). The plasmon is given for light polarised along c, where the crystal conducts best. That polarisation's ε₁ first rises through zero at 0.67 eV, but with an ε₂ of 32 that is too damped to count as a plasmon. The lowest zero that is sharp, or has little loss, is the plasmon at 12.88 eV.", "For light polarised along c, the ε₂ of the transitions between bands is already over 1 at 0.3 eV, the lowest energy that is looked at, so no onset is given. A clear window, in which it stays under 1 just above the plasmon, is looked for only where the plasmon lies under 5 eV.", "At 633 nm, by axis, ε is −1.3 + 18i along a, 1.5 + 17i along b and −3.4 + 20i along c. Depending on the polarisation, it reflects 53% along a, 50% along b and 57% along c, a contrast of 7 points.", "The absorption of a small sphere of it in water has no strong, clear peak between 0.5 and 5 eV, but rises to 84 μm² per μm³ by 5 eV. The sphere's plasmon needs ε₁ near −3.5 and a small ε₂.", "From 1.51 eV to 2.20 eV, ε₁ is negative for one polarisation and positive for another, and that is the widest of several such stretches. But to count as hyperbolic it has to be larger in size than ε₂ in both, and no such range is 0.05 eV wide. Within that stretch it comes nearest at 1.90 eV, where ε is −1.0 + 18i along a, 2.1 + 18i along b and −2.4 + 21i along c."]}, "run_times": {"this_property": ["r²SCAN single point with independent-particle optics (12 atoms, 210 k-points, 128 empty bands): 11 min on 4 vCPUs (AMD EPYC)."]}}